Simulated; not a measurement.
{"formula": "Mg3MnTe4", "space_group": "P-4m2", "property": "magnetic ordering temperature, exchange couplings and magnons", "method": {"name": "r²SCAN linear response, with a classical Monte Carlo", "program": "The DFT code and UppASD 6.0.2"}, "notes": ["The spins are turned slightly, with all the electrons free to relax, and the energy is mapped on E = −Σ J e·e over pairs of unit vectors, so a positive J favours parallel spins.", "The Curie–Weiss temperature is much rougher than an ordering temperature, and can have the wrong sign where couplings compete.", "A coupling's neighbours are the number of such pairs that an atom of its first site has, on average.", "With the same couplings, quantum spins S would have mean-field and Curie–Weiss temperatures (S + 1)/S times as large as these classical ones.", "The values leave out spin–orbit coupling.", "The remaining notes are on the crystal's structure and ground state.", "Without a U, the gap in r²SCAN+rVV10 of a compound with moments on an open d shell can be several times too narrow.", "With spin–orbit coupling a gap in r²SCAN+rVV10 is usually too narrow, so it needn't be nearer the real one than the gap without.", "r²SCAN+rVV10 can choose the wrong magnetic order, or give one to a crystal that really has none."], "caution": "Some of these results are doubtful; see the notes after them.", "structure": {"cell": {"a": 4.525, "c": 12.804}, "sites": [["Mg", "1a", 0, 0, 0], ["Mg", "2f", 0.5, 0.5, 0.2535], ["Mn", "1d", 0, 0, 0.5], ["Te", "2g", 0, 0.5, 0.1268], ["Te", "2g", 0, 0.5, 0.6194]], "relaxed_in": "r²SCAN+rVV10", "starting_structure": "a calculated one from the Materials Project"}, "values": {"neel_temperature_K": 79, "mean_field_temperature_K": 191, "curie_weiss_temperature_K": -192, "model_keeps_the_order": true, "magnon_bandwidth_meV": 20, "fastest_magnon_speed_km_per_s": 9.7, "mean_spins_with_what_they_induce_μB": {"Mn": 4.91}, "chief_couplings": [{"pair": "Mn–Mn", "distance_Å": 4.52, "neighbours": 4, "spins": "opposed", "J_meV": -12.4}, {"pair": "Mn–Mn", "distance_Å": 6.4, "neighbours": 4, "spins": "parallel", "J_meV": 0.05}, {"pair": "Mn–Mn", "distance_Å": 9.05, "neighbours": 4, "spins": "parallel", "J_meV": -0.12}]}, "ground_state": {"method": "r²SCAN+rVV10", "program": "dft", "energy_above_hull_meV_per_atom": 10, "magnetic_order": "antiferromagnetic"}, "notes_on_the_results": {"notes": ["In this calculation it is an insulator.", "All of one atom's couplings add up to: Mn +49.3 meV. In such a sum each counts as positive where it favours this order. The model fades them out between 7 and 14 Å, and each sum is of the faded ones, though the chief couplings are given whole. In the model, parallel spins lie 49 meV per spin above this order, with the structure held.", "In the model this order is stable against every small turn, so no spiral, canting or other order lies lower.", "In one direction its order has next to no stiffness, since its layers or chains are hardly coupled or since couplings cancel, and a lone layer or chain of such spins never quite orders. So the Monte Carlo's figure is only an estimate: the temperature at which the order spreads across the finite sample that was simulated, or across one of its layers. Whether and where the real crystal orders would depend on its anisotropy and on quantum fluctuations, which are left out.", "The magnons are from linear spin-wave theory without anisotropy. The long waves' speed in the slowest direction couldn't be settled.", "The response is on a k-mesh of 75 points, with a smearing of 0.05 eV.", "For Cr, Mn, Fe and Ni, r²SCAN's couplings are usually too strong (judging by Alaei et al., arXiv:2504.15764). Classical spins order too low, which partly hides that in the temperature."]}, "run_times": {"this_property": ["r²SCAN single point (16 atoms, 36 k-points, spin-polarised, light settings): 24 s on 4 vCPUs (AMD EPYC).", "r²SCAN single point with exchange couplings (16 atoms, 75 k-points, spin-polarised): 6.2 min on 16 vCPUs (Intel Xeon).", "UppASD, classical Heisenberg Monte Carlo temperature scan with the model's ground state and spin waves (2 spins and 38 couplings per cell, supercells of some thousands of spins): 2.6 min on 2 vCPUs (AMD EPYC).", "Together these used 1.8 vCPU-hours."]}}